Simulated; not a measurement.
{"formula": "KPaI6", "space_group": "C2/m", "property": "refractive index and optical absorption", "method": {"name": "r²SCAN+rVV10 by independent particles, moved to HSE06's gap, without excitons, local fields, phonons or spin–orbit coupling", "program": "dft", "known_error": "In our tests on 54 crystals with direct gaps over 1.2 eV, it missed the refractive index measured below the gap by 3% on average, while Abbe numbers were about a quarter too high, and absorption near the edge was often only half the measured."}, "notes": ["Local fields would lower the index and the absorption most for light polarised perpendicular to its layers. In our tests on four layered semiconductors, that index less the one within the layers was 0.2 to 0.6 too high, so a large birefringence may be half the real one, and a small one many times too small or of the wrong sign. If p, d or f levels of Pa and I form a band edge, spin–orbit coupling mixes them, which can brighten a weak or forbidden transition, though not one that parity forbids, and can shrink the spread between polarisations. r²SCAN+rVV10 misplaces the f levels of Pa, so the transitions from or to them are unreliable.", "The onsets share the error of HSE06's gap. In our three tests on gaps that end in an empty f level, HSE06 without spin–orbit coupling lay 0 to 1.1 eV above the measured optical gap.", "Coordinates of k are in the reciprocal axes of the conventional cell.", "The remaining notes are on the crystal's structure and ground state.", "Few compounds of Pa have been made, so a missing competing phase is likelier than usual.", "Where empty 5f levels set the gap, that in r²SCAN+rVV10 can be far narrower than a hybrid functional's, and we haven't tested it against measurement.", "With spin–orbit coupling a gap in r²SCAN+rVV10 is usually too narrow, so it needn't be nearer the real one than the gap without."], "caution": "Some of these results are doubtful; see the notes after them.", "values": {"refractive_index_at_long_wavelengths": 2.05, "electronic_permittivity": 4.2, "refractive_index_at_589_nm": 2.22, "refractive_index_at_589_nm_by_polarisation": {"at 29° from c": 2.19, "at 13° from a": 2.22, "along b": 2.24}, "birefringence_at_long_wavelengths": 0.027, "birefringence_at_589_nm": 0.045, "abbe_number": null, "onset_of_direct_absorption_at_1_per_μm_eV": 2.7, "onset_above_band_gap_eV": 0.23, "onset_of_direct_absorption_at_10_per_μm_eV": 2.85, "direct_absorption_at_589_nm_per_μm": 0, "efficiency_of_an_ideal_solar_cell_0.5_μm_thick_by_direct_absorption_percent": 8.6}, "structure": {"cell": {"a": 8.302, "b": 12.383, "c": 7.539, "beta": 105.97}, "sites": [["K", "2a", 0, 0, 0], ["Pa", "2d", 0, 0.5, 0.5], ["I", "4i", 0.2363, 0, 0.6894], ["I", "8j", 0.1793, 0.3296, 0.7505]], "relaxed_in": "r²SCAN+rVV10", "starting_structure": "a calculated one from the Alexandria database"}, "ground_state": {"method": "r²SCAN+rVV10", "program": "dft", "energy_above_hull_meV_per_atom": 0, "magnetic_order": "none"}, "notes_on_the_results": {"notes": ["Every transition is moved up by 0.99 eV, which makes the least direct gap 2.48 eV, as in HSE06. That is also its band gap, to within 0.02 eV.", "The transition across r²SCAN+rVV10's least direct gap, at the zone-boundary point k = (0, 0, 0.5), is forbidden or nearly so: its Kane energy 2|p|²/m is under 0.01 eV. The first transition at that point whose mean Kane energy is 1 eV or more lies 2.78 eV higher.", "Some polarisation reaches 1 per μm at 2.65 eV, and at 2.74 eV all of them do, a spread of 0.09 eV. The first polarisation lies at 13° from a and the last at 7° from c, 68° apart.", "Up to 9 eV, the mean ε₂, smoothed by 0.1 eV, has peaks of 3.6 at 3.2 eV and 6.3 at 5.6 eV.", "The mean index rises by 0.2314 from 656 to 486 nm, for an Abbe number of 5.3, which doesn't count, since the crystal absorbs at or near those wavelengths.", "Sunlight (AM1.5G) offers 6.6 mA/cm² above the band gap of 2.47 eV, of which a film 500 nm thick on a mirror, with no reflection at its front, absorbs 4.3. With only the radiative loss of a perfect absorber with that gap, a film's efficiency would be 8.6%.", "Spin–orbit coupling, which is left out, narrows the least direct gap by 0.24 eV, and may move the onsets by as much."]}, "run_times": {"this_property": ["HSE06 single point with band energies (8 atoms, 45 k-points, bands at 6 k-points): 2.2 min on 16 vCPUs (AMD EPYC).", "r²SCAN+rVV10 single point with independent-particle optics (8 atoms, 45 k-points, 136 bands, k·p interpolation between the k-points): 42 s on 4 vCPUs (AMD EPYC).", "r²SCAN+rVV10 single point with independent-particle optics (8 atoms, 45 k-points, 1 k-point for the optics, 28 empty bands): 25 s on 4 vCPUs (AMD EPYC).", "Together these used 39 vCPU-minutes."]}}